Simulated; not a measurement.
{"formula": "Na2WTe4O12", "space_group": "C2/c", "property": "effective masses", "method": {"name": "r²SCAN without spin–orbit coupling or phonons, as the bare bands' conductivity masses, averaged over each edge's carriers at 300 K", "program": "The DFT code and BoltzTraP2 26.3.1", "known_error": "We have no test on bands as narrow as its holes', whose masses depend strongly on the functional, and whose real carriers often hop as small polarons, while in our tests the electrons' masses of 12 semiconductors were 8% off HSE06's."}, "notes": ["A carrier's mass is the harmonic mean over directions.", "The distance to the next band is the least at one k-point, among the states within 0.1 eV of the edge.", "Spin–orbit coupling on its heavy atoms can change the masses markedly.", "Coordinates of k are in the reciprocal axes of the conventional cell.", "The remaining notes are on the crystal's structure and ground state.", "In a wide-gap oxide of Ti, V, Nb, Ta, Mo or W, the gap in r²SCAN is typically 0 to 15% below the measured edge of absorption, by our tests."], "caution": "Some of these results are doubtful; see the notes after them.", "structure": {"cell": {"a": 17.386, "b": 5.754, "c": 11.294, "beta": 104.73}, "sites": [["Na", "8f", 0.2117, 0.2347, 0.2661], ["W", "4e", 0, 0.3378, 0.25], ["Te", "8f", 0.0954, 0.2146, 0.5971], ["Te", "8f", 0.1561, 0.3234, 0.936], ["O", "8f", 0.0134, 0.3777, 0.6361], ["O", "8f", 0.0246, 0.1437, 0.1442], ["O", "8f", 0.1092, 0.398, 0.339], ["O", "8f", 0.1596, 0.1484, 0.7533], ["O", "8f", 0.1628, 0.4876, 0.5899], ["O", "8f", 0.2431, 0.0741, 0.0731]], "relaxed_in": "r²SCAN", "starting_structure": "a measured one from the Crystallography Open Database"}, "values": {"electron_mass_mₑ": 3.0, "electron_masses_by_direction_mₑ": {"along b": 2.1, "at 11° from the normal to the ab plane": 2.6, "at 11° from a": 6.3}, "electron_density_of_states_mass_mₑ": 4.5, "effective_density_of_conduction_states_at_300_K_per_cm3": 2.4e+20, "conduction_bottom_at": "Γ", "distance_to_the_next_conduction_band_eV": 0.0, "hole_mass_mₑ": 3.1, "hole_masses_by_direction_mₑ": {"at 4° from the normal to the ab plane": 1.5, "at 4° from a": 6.2, "along b": 6.7}, "hole_density_of_states_mass_mₑ": 6.4, "effective_density_of_valence_states_at_300_K_per_cm3": 4.1e+20, "valence_top_at": "near k = (0, 0, 0.33)", "distance_to_the_next_valence_band_eV": 0.0}, "ground_state": {"method": "r²SCAN", "program": "dft", "energy_above_hull_meV_per_atom": 0, "magnetic_order": "none"}, "notes_on_the_results": {"notes": ["HSE06 puts the conduction bottom near k = (0, 0.42, 0), so the electrons' masses may differ from these."]}, "run_times": {"this_property": ["r²SCAN single point with band energies, 7 runs (38 atoms, 25 k-points): from 9 s (bands at 1 k-point) to 2.0 min (bands at 320 k-points) on 16 vCPUs (AMD EPYC), summing to 7.9 min.", "BoltzTraP2, band interpolation and Boltzmann transport (38 atoms, 9 bands, 606 irreducible k-points): 23 s on 4 vCPUs (AMD EPYC).", "Together these used 2.1 vCPU-hours."]}}